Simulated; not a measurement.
{"formula": "Ba12Ag6Zn", "space_group": "Im-3", "property": "a calculation that gave no result", "of": {"calculation": "magnetocrystalline anisotropy", "settings": {"functional": "r2SCAN", "self-consistent": false}}, "method": {"name": "magnetocrystalline anisotropy, for the crystal as relaxed in r²SCAN", "program": "dft"}, "notes": ["The remaining notes are on the crystal's structure and ground state.", "r²SCAN can give a metal moments that are too large, or that the real one lacks, and can choose the wrong order."], "structure": {"cell": {"a": 11.812}, "sites": [["Ba", "24g", 0, 0.181, 0.3019], ["Ag", "12e", 0.1206, 0, 0.5], ["Zn", "2a", 0, 0, 0]], "relaxed_in": "r²SCAN", "starting_structure": "a calculated one from the Alexandria database"}, "ground_state": {"method": "r²SCAN", "program": "dft", "energy_above_hull_meV_per_atom": 41, "magnetic_order": "ferromagnetic"}, "notes_on_the_results": {"notes": ["No orbital moments are given, since the spins' response to spin–orbit coupling could not be solved. By its cubic symmetry the crystal has no anisotropy of second order."]}, "run_times": {"this_calculation": ["r²SCAN single point with force-theorem magnetic anisotropy, stopped by an error (19 atoms, 4×4×4 k-mesh, spin-polarised): 3.0 min on 16 vCPUs (Intel Xeon)."]}}